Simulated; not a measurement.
{"formula": "K3LiU2Se6", "space_group": "C2/m", "property": "magnetic ground state among collinear orders", "method": {"name": "r²SCAN+rVV10", "program": "dft", "known_error": "On compounds of Ce, Yb and the actinides in our tests, it told rightly whether a magnet has a net moment or is an antiferromagnet in 29 of 41, and gave moments to 30 of 43 that have no magnetic order. Its competing phases and elements may have used any of our builds. Put on one zero, their energies agreed within 0.13 meV per atom in nine of ten, but about one magnetic run in fifty ended in another state."}, "notes": ["The moments are spins alone, and a site's is that within a sphere whose radius is about 0.4 of its atom's shortest bond.", "A label such as Se1 counts that element's sites, in the structure's order.", "The values with spin–orbit coupling rest on a further run, with no atom moved and the spins started along c. All the others leave it out. A small change in an actinide's spin doesn't show that the coupling matters little.", "The polarisation is averaged over about 0.1 eV.", "A partly filled 5f shell has several states in r²SCAN, and a calculation can end in one that is up to 0.1 eV per atom above the lowest, with another gap and another ranking of the magnetic orders.", "The moments on uranium are the spins alone, without the orbital moment, which opposes the spin and is usually as large or larger. The real moments on uranium, and their order, may be quite different, or they may vanish.", "The ground state's two gaps alone don't show whether spin–orbit coupling has inverted the bands.", "r²SCAN+rVV10 can give a metal moments that are too large, or that the real one lacks, and can choose the wrong order."], "caution": "Some of these results are doubtful; see the notes after them.", "structure": {"cell": {"a": 7.267, "b": 12.589, "c": 7.89, "beta": 107.75}, "sites": [["K", "2a", 0, 0, 0], ["K", "4g", 0, 0.3397, 0], ["Li", "2d", 0, 0.5, 0.5], ["U", "4h", 0, 0.1672, 0.5], ["Se", "4i", 0.2239, 0, 0.704], ["Se", "8j", 0.242, 0.327, 0.7075]], "relaxed_in": "r²SCAN+rVV10", "starting_structure": "a calculated one from the Alexandria database"}, "values": {"magnetic_order": "ferromagnetic", "kind_of_order_is_decided_in_this_method": false, "net_moment_μB_per_formula_unit": 4.0, "magnetisation_T": 0.14, "site_moments_μB": {"U": 2.04, "Se1": -0.08, "Se2": -0.08}, "spin_polarisation_at_fermi_level_percent": 100, "whole_band_gap_of_the_insulating_spin_eV": 2.9, "with_spin_orbit": {"sizes_of_spin_moments_μB": {"U": 1.89}, "net_spin_moment_μB_per_formula_unit": 3.77}, "without_it_on_the_same_k_points": {"sizes_of_spin_moments_μB": {"U": 2.04}, "net_spin_moment_μB_per_formula_unit": 4.0}, "list_of_orders": [{"order": "spins opposed in half of the U–U pairs at 4.19 Å, none at 4.21 Å and none at 7.89 Å", "energy_meV_per_magnetic_atom": -59}, {"order": "spins opposed in half of the U–U pairs at 4.19 Å, none at 4.21 Å and all at 7.89 Å", "energy_meV_per_magnetic_atom": -59}, {"order": "spins opposed in none of the U–U pairs at 4.19 Å, all at 4.21 Å and none at 7.89 Å", "energy_meV_per_magnetic_atom": -57}, {"order": "spins opposed in none of the U–U pairs at 4.19 Å, all at 4.21 Å and all at 7.89 Å", "energy_meV_per_magnetic_atom": -57}, {"order": "parallel spins", "energy_meV_per_magnetic_atom": 0}, {"order": "spins opposed in all of the U–U pairs at 4.19 Å, all at 4.21 Å and none at 7.89 Å", "energy_meV_per_magnetic_atom": 6.6}]}, "ground_state": {"method": "r²SCAN+rVV10", "program": "dft", "energy_above_hull_meV_per_atom": 2}, "notes_on_the_results": {"notes": ["By their coarse meshes of k-points, the list's energies can be several meV off.", "The magnetic order is undecided, since the states that were compared may fill their orbitals differently. The values are for the one that ends lowest.", "This is the lowest state found from 13 collinear starts. The list's distances and energies, per U, are from rougher runs with fewer k-points, on the structure relaxed from parallel spins. With the two compared states relaxed and with the full k-points, the best other state lies 15.7 meV per U higher. The gap depends on the magnetic order: on the k-points of the final runs in r²SCAN+rVV10, an order with opposed spins at +15.7 meV per U has a gap of about 0.4 eV, where the given order has none. The list leaves out further states, from +0.1 up.", "The rougher runs and the final ones disagree by far more than their k-points explain, so they probably reached different fillings of the orbitals. So the differences from parallel spins in the list aren't couplings of the spins, and the order is in doubt.", "It is a half-metal, with its gap in the minority spin. r²SCAN puts the filled 5f levels of uranium too high and the empty ones too low, which can close a gap, and then makes its magnetic order and spin polarisation unreliable.", "The ground state's bands, in r²SCAN+rVV10, touch or overlap only slightly, and that functional can close a real gap."]}}